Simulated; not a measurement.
{"property": "binding energies and charge levels of a defect pair", "host": "bulk 2H-MoS₂", "formula": "MoS2", "space_group": "P6_3/mmc", "defect": "F on a site of S next to P on a site of S", "symbol": "F_S–P_S", "method": "The defects' values and the gaps are calculated by DFT, and not measured. The main ones are the hybrid HSE06's, with r²SCAN's beside them where those were obtained. The program is the DFT code, a plane-wave PAW code, at 420 eV, with one mean-value k-point in each supercell. In every functional the cell is held at the measured lattice, and the host's sites and the distances between them are r²SCAN's. At each charge r²SCAN relaxed many starts in the small cell (sites, bonds made or broken, spins and random moves), and the best of those in the main cell. HSE06 then relaxed the best few at the charges that might be stable, with further starts where a carrier might settle on one atom. Charged cells have Kumagai and Oba's correction (Phys. Rev. B 89, 195205), by our own code, with the static permittivity. Band edges are the perfect crystal's in the same functional, a hybrid's from a coarse mesh plus r²SCAN's change to a fine one, and they aren't shifted to the measured gap. As a check of the size, r²SCAN's lowest structures were relaxed again in the large cell. There is no spin–orbit coupling, dispersion term or vibrational energy. Each run's spin is collinear and fixed. Open shells with no net spin were tried only on dangling bonds in a covalent crystal, or where some moments had turned over by themselves. Holes on separate anions were mostly tried only with parallel spins, so their net spin is undecided.", "known_error": "Against 60 measured levels of pairs, most of them in Si and none a deep one in an oxide, this method's HSE06 missed by 0.09 eV on average and by at most 0.42, so close levels or spins may be in the wrong order, and 14 of the 60 came out metastable or at or beyond a band's edge. Against 18 measured binding energies HSE06 missed by 0.21 eV on average and by at most 0.74, nearly always binding too strongly. Other functionals' values weren't checked against measurements. Levels in wide-gap oxides and nitrides are probably less sure, since they move with the share of exact exchange. The large cell moved about 95% of r²SCAN's levels and bindings by 0.09 eV or less, though it tends to move a layered host's further. Searching 61 defects again, with three times the random moves, found a lower state in HSE06 for 5 of them, by 0.2 to 0.5 eV, and at 7 of 183 stable charges.", "definitions": "The two parts are nearest neighbours of their kinds of site, and an interstitial lies beside its partner or on an atom beside it. A binding energy is the separate parts' energy less the pair's, so it's positive where they attract. At a fixed charge the parts share it in the cheapest way that their counted states allow, which may leave a hole (h⁺) or an electron (e⁻) to the crystal. At a given Fermi level each has its own stable charge, and electrons come and go at that level. A neutral defect is the lowest of its neutral state and its charged ones with their carriers given to the crystal, at the band's edge or self-trapped. Each charge has the lowest sites, shape and spin that were found for it, so a level may join states on unlike sites. Levels are thermodynamic. Stable charges, structures and unlabelled values are HSE06's. A level at or just beyond an edge is of a localised state, and may lie inside the real gap, above all where HSE06's is too narrow. Another functional's values are for the same charges, from its own valence band, and may lie outside its own gap. They're left out where no such state was obtained in it, or its lowest isn't counted. A state isn't counted if a carrier has over 30% of its weight spread on the far half of the atoms, so shallow, hydrogen-like levels are missing, and such a donor or acceptor shows as charged across the gap. Nor is one in which the host breaks down at an extreme charge, by joining its anions with more holes than the parts bring or by further atoms leaving their sites, though most that have a milder charge's shape do count, as do most pairs with v_O at +2. Such states weren't searched in full. A state's energy is its cell's less the perfect cell's, with its electrons exchanged at the valence band's top and no reservoir for its atoms. Its nearest atoms are in Å from its middle. An atom's moment is the spin in its share of the cell, which can be a neighbour's dangling bond's. A small v is a vacancy.", "notes_with_values_in_HSE06_unless_they_name_another_method": ["Some of these results are doubtful; see the notes after them."], "band_gap_eV": {"HSE06": 1.44, "r2SCAN": 1.0}, "binding_energies": {"at_fixed_charge": [{"reaction": "F_S(+1) + P_S(-1) → F_S–P_S(0)", "binding_eV": {"HSE06": 0.48, "r2SCAN": 0.46, "r2SCAN_in_the_large_cell": 0.4}}, {"reaction": "F_S(0) + P_S(-1) → F_S–P_S(-1)", "binding_eV": {"HSE06": 0.03, "r2SCAN": 0.04, "r2SCAN_in_the_large_cell": 0.05}}], "by_fermi_level_in_HSE06": [{"fermi_level": "the valence band's top", "reaction": "F_S(+1) + P_S(-1) → F_S–P_S(0)", "binding_eV": {"HSE06": 0.48}}, {"fermi_level": "mid-gap", "reaction": "F_S(0) + P_S(-1) → F_S–P_S(0) + e⁻", "binding_eV": {"HSE06": 0.32}}, {"fermi_level": "the conduction band's bottom", "reaction": "F_S(-1) + P_S(-1) → F_S–P_S(-1) + e⁻", "binding_eV": {"HSE06": -0.04}}], "between_neutral_defects_in_HSE06": {"binding_eV": {"HSE06": 1.03}, "with_their_carriers_in_the_crystal": ["P_S(-1)"]}, "further_apart_in_r2SCAN": {"charge": 0, "about": "Some pairings beyond nearest neighbours, on the nearest pair's kinds of site, each relaxed once at its spin, with no search. A negative energy means that it's bound more strongly.", "pairings": [{"sites_apart_Å": 4.44, "energy_above_the_nearest_pair_eV": {"r2SCAN": -0.06}}, {"sites_apart_Å": 4.77, "energy_above_the_nearest_pair_eV": {"r2SCAN": 0.28}}]}}, "stable_charges_in_HSE06": [0, -1], "charge_transition_levels": [{"transition": "(0/-1)", "above_valence_band_eV": {"HSE06": 1.0, "r2SCAN": 0.85, "r2SCAN_in_the_large_cell": 0.81}, "below_conduction_band_in_HSE06_eV": 0.43}], "levels_at_or_just_beyond_an_edge_in_HSE06": [{"transition": "(-1/-2)", "above_valence_band_eV": {"HSE06": 1.44, "r2SCAN": 1.17, "r2SCAN_in_the_large_cell": 1.27}, "below_conduction_band_in_HSE06_eV": 0.0}], "parts_alone": {"F_S": {"stable_charges_in_HSE06": [1, 0, -1], "charge_transition_levels": [{"transition": "(+1/0)", "above_valence_band_eV": {"HSE06": 0.56, "r2SCAN": 0.44, "r2SCAN_in_the_large_cell": 0.47}, "below_conduction_band_in_HSE06_eV": 0.88}, {"transition": "(0/-1)", "above_valence_band_eV": {"HSE06": 1.36, "r2SCAN": 1.05, "r2SCAN_in_the_large_cell": 1.04}, "below_conduction_band_in_HSE06_eV": 0.07}]}, "P_S": {"stable_charges_in_HSE06": [-1], "charge_transition_levels": []}}, "states": [{"method": "HSE06", "charge": 0, "stable_for_fermi_levels_eV": [0.0, 1.0], "net_spin_μB": 0, "structure": "One F lies 0.33 Å from a 3-fold site of S, with 3 Mo at 2.19 to 2.22 Å and 1 S at 2.77 Å. One P lies on a 3-fold site of S, with 3 Mo at 2.41 to 2.43 Å. Those two atoms are 3.18 Å apart.", "energy_eV": {"HSE06": 244.075}, "of_which_Kumagai_Oba_correction_eV": 0, "nearest_atoms": ["F -1.58 -0.01 0.18", "P 1.58 0.01 -0.18", "Mo -3.14 0.90 1.42", "Mo -1.57 -1.83 1.42", "Mo 0.02 0.91 1.42", "Mo 1.58 -1.81 1.43", "Mo 3.18 0.91 1.40", "S -1.56 -0.01 2.95", "S 0.02 2.70 -0.13", "S 1.60 0.03 2.95", "S 0.01 -2.71 -0.13", "S -4.71 0.00 -0.13", "S -3.13 2.71 -0.13", "S -3.13 -2.73 -0.13", "S 3.17 -2.72 -0.13", "S 3.19 2.73 -0.15", "S 4.76 0.00 -0.14"], "next_state_found": {"method": "HSE06", "higher_by_eV": {"HSE06": 0.33}, "net_spin_μB": 0, "structure": "One F lies 0.34 Å from a 3-fold site of S, with 3 Mo at 2.20 Å and 1 S at 2.77 Å. One P lies on a 3-fold site of S, with 3 Mo at 2.43 Å. Those two atoms are 3.82 Å apart."}}, {"method": "HSE06", "charge": -1, "stable_for_fermi_levels_eV": [1.0, 1.44], "net_spin_μB": 1, "structure": "One F lies 0.36 Å from a 3-fold site of S, with 3 Mo at 2.13 to 2.64 Å. One P lies on a 3-fold site of S, with 3 Mo at 2.41 to 2.43 Å and 1 F at 2.95 Å. Those two atoms are 2.95 Å apart. Its largest moments, in μB, are 0.83 on Mo.", "energy_eV": {"HSE06": 245.077}, "of_which_Kumagai_Oba_correction_eV": 0.2, "nearest_atoms": ["F -1.47 -0.08 0.13", "P 1.47 0.08 -0.13", "Mo -1.69 -1.74 1.44", "Mo -0.12 0.97 1.45", "Mo 3.04 0.99 1.46", "Mo 1.45 -1.74 1.48", "Mo -3.37 1.04 1.59", "S -1.72 0.08 2.98", "S -0.11 -2.65 -0.09", "S 1.44 0.10 3.00", "S 3.04 -2.64 -0.07", "S -3.28 -2.63 -0.09", "S -0.13 2.78 -0.09", "S 3.05 2.81 -0.09", "S 4.63 0.08 -0.07"], "next_state_found": {"method": "HSE06", "higher_by_eV": {"HSE06": 0.02}, "net_spin_μB": 1, "structure": "One F lies 0.37 Å from a 3-fold site of S, with 3 Mo at 2.13 to 2.66 Å. One P lies on a 3-fold site of S, with 3 Mo at 2.41 to 2.43 Å. Those two atoms are 3.18 Å apart. Its largest moments, in μB, are 0.83 on Mo."}}, {"method": "HSE06", "charge": -2, "stable_for_fermi_levels_eV": null, "net_spin_μB": 0, "structure": "One F lies 0.50 Å from a 3-fold site of S, with 2 Mo at 2.13 Å. One P lies on a 3-fold site of S, with 3 Mo at 2.43 Å. Those two atoms are 3.52 Å apart.", "energy_eV": {"HSE06": 246.516}, "of_which_Kumagai_Oba_correction_eV": 0.528}, {"method": "HSE06", "charge": -3, "stable_for_fermi_levels_eV": null, "net_spin_μB": 1, "structure": "One F lies 0.50 Å from a 3-fold site of S, with 2 Mo at 2.15 Å and 1 S at 2.73 Å. One P lies on a 3-fold site of S, with 3 Mo at 2.43 Å. Those two atoms are 3.76 Å apart. Its largest moments, in μB, are 0.61 on Mo, 0.26 on Mo and 0.12 on Mo.", "energy_eV": {"HSE06": 248.43}, "of_which_Kumagai_Oba_correction_eV": 1.101}, {"method": "HSE06", "charge": -4, "stable_for_fermi_levels_eV": null, "net_spin_μB": 0, "structure": "One P lies on a 3-fold site of S, with 3 Mo at 2.43 Å. One F lies 0.53 Å from a 3-fold site of S, with 2 Mo at 2.15 to 2.16 Å and 2 S at 2.77 Å. Those two atoms are 3.29 Å apart. Of the host's other atoms, these have drawn together: Mo–Mo from 3.17 to 2.64 Å.", "energy_eV": {"HSE06": 250.639}, "of_which_Kumagai_Oba_correction_eV": 1.964}], "search": {"charges_tried": [-4, -3, -2, -1, 0, 1, 2], "r2SCAN_relaxations_in_the_small_cell": 278, "r2SCAN_relaxations_in_the_main_cell": 39, "HSE06_relaxations": 13}, "host_crystal": {"lattice": "measured (Physical Review B 65, 0921051, 2002), with the atoms relaxed in r²SCAN", "primitive_cell_Å": ["3.1690 0.0000 0.0000", "-1.5845 2.7444 0.0000", "0.0000 0.0000 12.3240"], "atoms_Å": ["Mo 0.0000 1.8296 3.0810", "Mo 1.5845 0.9148 9.2430", "S 0.0000 1.8296 7.6898", "S 1.5845 0.9148 4.6342", "S 1.5845 0.9148 1.5278", "S 0.0000 1.8296 10.7962"], "static_permittivity_in_r2SCAN_xx_yy_zz": [14.9, 14.9, 6.0], "supercells": {"small": {"atoms": 72, "nearest_image_Å": 11}, "main": {"atoms": 120, "nearest_image_Å": 12.7, "matrix": [[4, 0, 0], [0, -1, -1], [3, 5, 0]], "k_point": [0.23, 0.27, 0.25]}, "large": {"atoms": 240, "nearest_image_Å": 17.6}}}, "notes_on_the_results": {"notes_with_values_in_HSE06_unless_they_name_another_method": ["F_S–P_S(-2) has its parts in two layers, facing each other across the gap between them.", "P_S(0) has a state whose carrier is too diffuse for this cell (32% of it is on the far half of the atoms), which isn't counted. As the cell gives it, it would be stable by up to 0.11 eV, so a level near that band may be missing."]}, "run_times": ["search of many r²SCAN relaxations, four at a time, in the small cell, 11 runs (72 atoms): 793 to 2,484 s each on 16 vCPUs (AMD EPYC, Intel Xeon).", "r²SCAN relaxation, in the main cell, 46 runs: 54 to 421 s each on 8 vCPUs (AMD EPYC, Intel Xeon).", "HSE06 band edges, in the primitive cell (6 atoms): 14 s on 32 vCPUs (AMD EPYC).", "r²SCAN band edges, in the primitive cell, 2 runs (6 atoms): 10 s each on 32 vCPUs (AMD EPYC).", "HSE06 relaxation, in the main cell, 14 runs: 6 to 33 s each on one H100.", "r²SCAN relaxation, in the large cell: 50 s on 32 vCPUs (AMD EPYC).", "r²SCAN relaxation, in the large cell, 3 runs: 6 to 8 s each on one H100."]}